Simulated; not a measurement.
{"formula": "Lu2Mn2O7", "space_group": "Fd-3m", "property": "phonon spectrum", "method": {"name": "harmonic phonons by finite displacements in r²SCAN+U", "program": "The DFT code for the forces and phonopy 4.13 for the interpolation, with our own scripts for the force constants and sums", "known_error": "In our tests of r²SCAN on magnetic insulators, mostly with a U, the highest optical frequency at Γ, without any longitudinal shift, was typically 1% from the measured one and at worst 35% (17 crystals), and the entropy, which lacks the spins' part, up to 22% too low (4)."}, "notes": ["The force constants are from frozen waves at 3 distinct wavevectors, on a superlattice that is at least 13 Å across.", "The LO–TO splitting is from Born charges and ε∞ found by perturbation theory with PBEsol+U, on the crystal as relaxed in PBEsol+U, with a U of 3.9 eV on Mn, so the longitudinal modes and the highest frequency are less sure than the rest.", "The sums over the modes are given whether or not the crystal survives to each temperature, and leave out anharmonicity, thermal expansion and the spins' part.", "An instability between the calculated wavevectors could be missed, as could a weak one to a uniform strain.", "The Debye temperature is that of a Debye spectrum with the same mean frequency, and can lie far from the usual one, which rests on the sound waves.", "The dispersion's lines are in the reciprocal axes of the conventional cell, and run from Γ up to the wave that doubles the primitive cell. A point with * is interpolated, which is least sure for the lowest branches, and can make a real mode imaginary. At ζ = 0 the longitudinal modes have their shift for that direction.", "The remaining notes are on the crystal's structure and ground state.", "In our tests on oxides, the gap in r²SCAN with a U missed measured ones by 0.5 eV on average, and was about as often too wide as too narrow.", "r²SCAN+U can choose the wrong magnetic order, or give one to a crystal that really has none."], "values": {"has_imaginary_modes": false, "highest_frequency_cm-1": 759, "optical_frequencies_at_gamma_cm-1": [48, 48, 48, 94, 94, 122, 122, 122, 145, 145, 145, 241, 241, 241, 255, 272, 272, 280, 280, 280, 296, 296, 296, 342, 342, 342, 354, 354, 354, 359, 359, 359, 372, 390, 390, 447, 447, 447, 466, 466, 466, 496, 500, 500, 500, 518, 526, 526, 572, 572, 572, 596, 596, 596, 606, 606, 606, 634, 634, 634, 728, 728, 728], "frequencies_at_zone_boundary_cm-1": {"L": [49, 65, 65, 76, 76, 94, 94, 119, 135, 135, 159, 159, 165, 209, 223, 223, 227, 234, 244, 244, 256, 256, 295, 309, 309, 312, 316, 334, 334, 335, 345, 368, 368, 380, 380, 389, 426, 426, 452, 452, 454, 454, 467, 467, 486, 501, 501, 506, 506, 522, 544, 544, 584, 591, 596, 608, 608, 617, 617, 633, 633, 635, 676, 737, 737, 753], "X": [60, 60, 78, 78, 86, 86, 116, 116, 118, 118, 166, 166, 203, 203, 216, 216, 237, 237, 259, 259, 261, 261, 265, 265, 296, 296, 317, 317, 354, 354, 372, 372, 376, 376, 401, 401, 425, 425, 434, 434, 461, 461, 466, 466, 483, 483, 507, 507, 511, 511, 540, 540, 602, 602, 603, 603, 613, 613, 615, 615, 637, 637, 714, 714, 751, 751]}, "dispersion_cm-1": {"(ζ, 0, 0)": {"ζ = 0": [0, 0, 0, 48, 48, 48, 94, 94, 122, 122, 141, 145, 145, 149, 241, 241, 241, 255, 272, 272, 280, 280, 280, 296, 296, 302, 342, 342, 342, 354, 354, 354, 359, 359, 360, 372, 390, 390, 447, 447, 466, 466, 466, 483, 496, 500, 500, 518, 526, 526, 540, 572, 572, 597, 597, 597, 606, 606, 606, 634, 634, 634, 665, 728, 728, 728], "ζ = 1/2*": [52, 52, 61, 61, 61, 90, 98, 104, 127, 127, 157, 157, 159, 185, 212, 212, 240, 254, 258, 258, 263, 274, 294, 294, 297, 298, 323, 341, 348, 351, 351, 367, 367, 368, 376, 376, 412, 414, 440, 440, 462, 465, 465, 476, 488, 503, 503, 507, 513, 518, 554, 554, 565, 602, 604, 604, 609, 609, 612, 627, 637, 637, 682, 728, 739, 739], "ζ = 1": [60, 60, 78, 78, 86, 86, 116, 116, 118, 118, 166, 166, 203, 203, 216, 216, 237, 237, 259, 259, 261, 261, 265, 265, 296, 296, 317, 317, 354, 354, 372, 372, 376, 376, 401, 401, 425, 425, 434, 434, 461, 461, 466, 466, 483, 483, 507, 507, 511, 511, 540, 540, 602, 602, 603, 603, 613, 613, 615, 615, 637, 637, 714, 714, 751, 751]}, "(ζ, ζ, 0)": {"ζ = 0": [0, 0, 0, 48, 48, 48, 94, 94, 122, 122, 141, 145, 145, 149, 241, 241, 241, 255, 272, 272, 280, 280, 280, 296, 296, 302, 342, 342, 342, 354, 354, 354, 359, 359, 360, 372, 390, 390, 447, 447, 466, 466, 466, 483, 496, 500, 500, 518, 526, 526, 540, 572, 572, 597, 597, 597, 606, 606, 606, 634, 634, 634, 665, 728, 728, 728], "ζ = 1/2*": [54, 63, 68, 70, 75, 88, 99, 114, 133, 134, 161, 164, 175, 204, 205, 212, 226, 237, 248, 257, 262, 268, 297, 301, 306, 306, 310, 326, 339, 350, 354, 368, 368, 380, 382, 390, 416, 427, 438, 446, 458, 468, 468, 470, 478, 498, 502, 506, 514, 515, 545, 547, 577, 599, 603, 604, 609, 612, 622, 629, 633, 636, 682, 731, 738, 754], "ζ = 1": [60, 60, 78, 78, 86, 86, 116, 116, 118, 118, 166, 166, 203, 203, 216, 216, 237, 237, 259, 259, 261, 261, 265, 265, 296, 296, 317, 317, 354, 354, 372, 372, 376, 376, 401, 401, 425, 425, 434, 434, 461, 461, 466, 466, 483, 483, 507, 507, 511, 511, 540, 540, 602, 602, 603, 603, 613, 613, 615, 615, 637, 637, 714, 714, 751, 751]}, "(ζ, ζ, ζ)": {"ζ = 0": [0, 0, 0, 48, 48, 48, 94, 94, 122, 122, 141, 145, 145, 149, 241, 241, 241, 255, 272, 272, 280, 280, 280, 296, 296, 302, 342, 342, 342, 354, 354, 354, 359, 359, 360, 372, 390, 390, 447, 447, 466, 466, 466, 483, 496, 500, 500, 518, 526, 526, 540, 572, 572, 597, 597, 597, 606, 606, 606, 634, 634, 634, 665, 728, 728, 728], "ζ = 1/4*": [48, 51, 51, 60, 60, 90, 95, 95, 131, 131, 148, 148, 148, 185, 222, 231, 231, 244, 261, 261, 266, 266, 300, 300, 306, 306, 325, 340, 340, 351, 355, 360, 360, 363, 363, 380, 409, 409, 452, 452, 461, 461, 465, 474, 493, 501, 501, 513, 513, 522, 556, 558, 558, 596, 604, 606, 606, 610, 610, 634, 634, 635, 671, 732, 732, 740], "ζ = 1/2": [49, 65, 65, 76, 76, 94, 94, 119, 135, 135, 159, 159, 165, 209, 223, 223, 227, 234, 244, 244, 256, 256, 295, 309, 309, 312, 316, 334, 334, 335, 345, 368, 368, 380, 380, 389, 426, 426, 452, 452, 454, 454, 467, 467, 486, 501, 501, 506, 506, 522, 544, 544, 584, 591, 596, 608, 608, 617, 617, 633, 633, 635, 676, 737, 737, 753]}}, "density_of_states": {"bin_width_cm-1": 40, "percent_of_modes": [0, 7, 5, 4, 4, 6, 7, 7, 6, 8, 4, 9, 8, 3, 3, 12, 0, 1, 4]}, "mean_frequency_cm-1": 379, "mean_frequency_by_element_cm-1": {"Lu": 120, "Mn": 339, "O": 464}, "debye_temperature_of_the_mean_frequency_K": 727, "widest_gap_cm-1": 28, "branch_groups": [{"branches": 50, "range_cm-1": [0, 526], "kinetic_energy_percent": {"O": 54, "Lu": 24, "Mn": 22}}, {"branches": 12, "range_cm-1": [538, 637], "kinetic_energy_percent": {"O": 93}}, {"branches": 4, "range_cm-1": [665, 759], "kinetic_energy_percent": {"O": 93}}], "zero_point_energy_meV_per_atom": 70.5, "vibrational_free_energy_meV_per_atom": {"50 K": 70, "100 K": 69, "200 K": 60, "298 K": 45, "600 K": -37, "1000 K": -201}, "vibrational_entropy_J_per_K_mol_atoms": {"50 K": 1.4, "100 K": 4.5, "200 K": 11.7, "298 K": 18.2, "600 K": 33.0, "1000 K": 45.1}, "isochoric_heat_capacity_J_per_K_mol_atoms": {"50 K": 2.7, "100 K": 6.8, "200 K": 14.2, "298 K": 18.5, "600 K": 23.0, "1000 K": 24.2}, "isochoric_specific_heat_at_298_K_J_per_g_K": 0.356, "mean_on_site_force_constant_N_per_m": {"Lu": 215, "Mn": 432, "O": 226}, "rms_displacement_along_one_axis_at_298_K_Å": {"Lu": 0.076, "Mn": 0.05, "O": 0.067}, "rms_displacement_along_one_axis_at_0_K_Å": {"Lu": 0.032, "Mn": 0.033, "O": 0.052}}, "measured": ["Measured: highest zone-centre phonon 598 cm⁻¹ (powder, Raman)."], "structure": {"origin_choice": 2, "cell": {"a": 9.811}, "sites": [["Lu", "16c", 0, 0, 0], ["Mn", "16d", 0.5, 0.5, 0.5], ["O", "8a", 0.125, 0.125, 0.125], ["O", "48f", 0.4195, 0.125, 0.125]], "relaxed_in": "r²SCAN+U (U = 1.7 eV on Mn)", "starting_structure": "a calculated one from the Materials Project"}, "ground_state": {"method": "r²SCAN+U", "program": "dft", "energy_above_hull_meV_per_atom": 0, "magnetic_order": "ferromagnetic"}, "notes_on_the_results": {"notes": ["The optical frequencies at Γ are without the shift of the longitudinal modes, which takes none above the highest.", "The zone's boundary is listed only where a wave doubles the cell. The softest mode there has 100% of its kinetic energy on Lu, and moves the atoms mostly across the wavevector. Lu moves furthest.", "The forces are those of its calculated ferromagnetic order at 0 K."]}, "run_times": {"this_property": ["r²SCAN+U single point (22 atoms, 128 k-points, spin-polarised): 28 s on 4 vCPUs (AMD EPYC).", "r²SCAN+U single point, 19 runs (spin-polarised): from 45 s (22 atoms, 128 k-points) to 1.9 min (44 atoms, 64 k-points) on 16 vCPUs (AMD EPYC), summing to 26 min.", "PBEsol+U single point, 2 runs (22 atoms, spin-polarised): 13 s (4×4×4 k-mesh) and 22 s (6×6×6 k-mesh) on 4 vCPUs (AMD EPYC).", "PBEsol+U relaxation (22 atoms, 4×4×4 k-mesh, spin-polarised, 5 steps): 23 s on 4 vCPUs (AMD EPYC).", "PBEsol+U single point with band energies (22 atoms, 6×6×6 k-mesh, bands at 20 k-points, spin-polarised): 11 s on 16 vCPUs (AMD EPYC).", "PBEsol+U single point with band energies (22 atoms, 6×6×6 k-mesh, bands at 5 k-points, spin-polarised): 29 s on 4 vCPUs (Intel Xeon).", "PBEsol+U DFPT permittivity and Born charges with their ground state (22 atoms, 5×5×5 k-mesh, further k-points of its own for the field's response, spin-polarised): 40 s on 16 vCPUs (AMD EPYC).", "phonopy, phonon spectrum and thermal properties from given force constants (22 atoms): 5 s on 4 vCPUs (AMD EPYC).", "phonopy, phonon density of states from given force constants (22 atoms): 3 s on 4 vCPUs (AMD EPYC).", "phonopy, phonon dispersion from given force constants (22 atoms): 2 s on 4 vCPUs (AMD EPYC).", "Together these used 7.3 vCPU-hours."]}}